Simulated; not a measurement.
{"material": "amorphous SiO₂/largely crystalline HfO₂ with an oxide layer of 75% Zr and 25% Na", "family": "dipole layers between amorphous silica and largely crystalline hafnia", "design": {"dopant": "Zr", "codopant": "Na", "share": 25}, "added_cations_1e14_per_cm2": {"Na": 1.81, "Zr": 5.44}, "method": "Learned potentials made this structure. NEP89 quenched the two films, and PET-MAD relaxed them, and then, with every mass set to 25 u, melted the middle of the stack at 5000 K, held it at 3200 K for 4.5 ps, cooled it to 1400 K in 9 ps and then to 100 K, and relaxed it. r²SCAN at 500 eV (PAW, Γ point, dipole correction) then relaxed it for up to 12 steps, towards 0.12 eV/Å. Atoms tagged 0 stayed where the potentials put them, and those tagged 2 moved as one body. The undoped stacks' and crystalline oxides' values were calculated beforehand in the DFT code, with the same PAW files. A threshold shift is the vacuum step of a blank, which is the same stack with a layer of HfO₂, less this stack's.", "check_against_measurements": "This method missed its check: for six elements, differences between mean shifts were 0.32 V off, where 0.25 was allowed and predicting no change gives 0.44. That supports a large change's direction, and not its size. The other quantities are unchecked. No measured shift was compared for Na. No measured shift was compared for Zr.", "limits": "There is no silicon channel, gate metal or fixed charge, and the layer was put at the interface by hand. The potentials have no explicit long-range electrostatics. PET-MAD's energies favour large dipoles more than r²SCAN's do, so it probably exaggerates differences between layers. The slab's free faces can set its gap. The melt's height is fixed by an assumed volume for each oxide, which the added thickness mostly repeats.", "note": "This is one small glass. Its step scatters from glass to glass by 0.6 to 1.2 V, depending on the layer, so only the mean of many is a prediction. A state's shares are as the DFT code divides it among the atoms, and another division would give other shares.", "zero_of_the_shifts": "The blank only adds HfO₂ to HfO₂, which should shift nothing, yet its vacuum step lies 0.26 ± 0.05 V from that of the stack with no layer, for an unknown cause. So the zero of these shifts is unsure by about that much, and those from the blank were mostly more negative than the measured ones.", "threshold_shift_of_all_cells_V": {"mean": -0.462, "standard_error": 0.076, "cells": 128, "mean_from_the_stack_with_no_layer": -0.198}, "r2SCAN": {"vacuum_step_hafnia_less_silica_eV": -1.004, "slab_gap_eV": 4.001, "highest_filled_state_shares": {"O": 0.94, "Si": 0.0, "Hf": 0.05, "Na": 0.0, "Zr": 0.0}, "lowest_empty_state_shares": {"O": 0.37, "Si": 0.01, "Hf": 0.14, "Na": 0.0, "Zr": 0.48}, "threshold_shift_V": -0.584, "largest_force_left_eV_per_angstrom": 0.053, "dopants": {"Na": {"effective_coordination_number": 4.33, "oxygen_bond_angstrom": 2.35, "share_of_its_oxygens_on_Si": 0.56, "share_of_its_oxygens_on_Hf": 0.44}, "Zr": {"effective_coordination_number": 5.06, "oxygen_bond_angstrom": 2.063, "share_of_its_oxygens_on_Si": 0.5, "share_of_its_oxygens_on_Hf": 0.42}}, "Si_O_Si_bridges": 42, "oxygens_on_one_Si": 12, "O_O_bonds": 0}, "structure_from_the_learned_potentials": {"cell_angstrom": [10.5, 10.5, 29.0], "elements": "O Si O O Si O O O O O O O Si Si O O Si Si O O Si O O O O O O Si Si O Si Si O Si Si Si O Si O O O Si Si O O O O O Si Si O O Si Si O O O O O O Si O O O O Si O O O O Si O O O O Hf O O Hf O O O O O O O Hf O O O O O O Hf O O O O Hf O O O Hf Hf O O Hf Hf O O O O O O O O Hf O Hf O Hf Hf O Hf O Hf O Hf O Hf Hf O Hf O O Hf O Hf Hf O O Hf O Hf Na O O O Zr O O O O Zr Na O Zr Zr O O Zr O O Zr O", "tags": "111010100010011100000100100111111011000101011111000100100001010010110010122222112211112221212122112212111122211111121222122221212111212122211211111111111111111111111", "positions_angstrom": [[2.458, 5.436, 10.219], [1.95, 6.6, 11.199], [0.006, 1.568, 10.606], [10.174, 3.996, 5.416], [4.984, 2.495, 11.477], [6.128, 1.006, 5.894], [5.762, 1.553, 10.409], [4.032, 7.667, 8.517], [0.287, 7.834, 7.732], [8.171, 8.088, 8.081], [3.811, 1.466, 11.946], [9.475, 1.37, 5.807], [5.433, 10.312, 6.788], [3.132, 4.09, 9.68], [9.783, 8.692, 10.126], [8.901, 10.466, 11.818], [9.619, 8.668, 8.482], [2.504, 10.096, 7.05], [2.319, 4.42, 5.794], [2.261, 8.677, 6.248], [0.765, 8.012, 6.187], [6.735, 7.024, 10.092], [1.303, 0.606, 6.677], [10.314, 9.224, 5.576], [7.968, 8.087, 12.073], [5.412, 8.695, 6.47], [7.575, 3.194, 5.718], [0.696, 3.804, 13.64], [3.953, 10.36, 12.208], [4.388, 3.743, 10.618], [6.862, 6.969, 11.719], [8.918, 1.345, 11.003], [10.207, 4.108, 9.997], [4.936, 7.294, 7.213], [4.144, 7.009, 13.51], [0.718, 3.03, 10.655], [6.409, 2.52, 8.02], [6.594, 1.3, 9.081], [6.242, 6.45, 7.66], [2.049, 2.88, 9.758], [8.523, 5.543, 8.64], [9.293, 8.916, 11.719], [10.264, 0.127, 6.461], [8.114, 1.18, 9.605], [1.171, 3.435, 12.137], [5.184, 10.112, 13.248], [4.113, 5.856, 14.609], [5.544, 7.215, 12.67], [9.132, 2.937, 6.124], [0.816, 5.0, 6.048], [6.099, 10.469, 8.271], [2.07, 7.961, 10.296], [6.217, 2.586, 6.395], [9.75, 4.507, 8.514], [2.467, 9.999, 12.797], [9.269, 3.171, 7.728], [0.504, 5.069, 7.646], [4.152, 6.164, 6.337], [0.719, 6.55, 5.484], [4.1, 9.503, 10.76], [3.755, 4.588, 6.567], [2.988, 6.83, 12.413], [2.544, 9.824, 8.642], [3.454, 4.271, 8.131], [0.497, 6.325, 11.779], [7.463, 6.754, 8.653], [3.358, 0.188, 15.478], [8.488, 2.51, 11.977], [3.888, 0.28, 6.647], [4.923, 3.544, 6.068], [3.31, 8.701, 9.565], [9.679, 10.195, 7.924], [1.324, 3.96, 19.674], [2.785, 2.252, 21.564], [0.059, 2.243, 21.759], [4.189, 7.493, 22.054], [2.817, 0.495, 23.515], [8.069, 0.495, 23.515], [0.124, 0.359, 17.839], [1.366, 7.433, 19.733], [0.053, 5.74, 21.763], [8.063, 3.994, 23.53], [1.246, 2.121, 17.654], [3.863, 3.967, 19.779], [3.805, 2.082, 17.878], [1.209, 7.568, 15.101], [9.436, 3.99, 22.054], [2.813, 3.992, 23.525], [0.378, 0.488, 23.574], [10.433, 8.657, 12.851], [2.776, 5.738, 21.567], [6.352, 2.662, 18.285], [8.026, 5.738, 21.569], [7.889, 5.807, 19.443], [8.036, 2.254, 21.569], [0.059, 9.238, 21.755], [9.297, 0.487, 19.95], [3.588, 5.925, 17.861], [1.526, 2.243, 23.147], [8.066, 7.491, 23.52], [3.982, 7.517, 19.87], [5.624, 7.498, 23.584], [5.208, 7.262, 18.082], [7.442, 6.21, 15.919], [9.245, 7.441, 19.896], [8.755, 4.005, 19.786], [4.189, 3.994, 22.054], [6.778, 2.246, 23.151], [5.305, 9.243, 21.762], [6.804, 0.333, 19.362], [6.791, 7.814, 19.135], [1.391, 9.002, 17.793], [8.724, 6.942, 14.613], [1.128, 5.949, 17.516], [9.301, 9.194, 17.87], [0.374, 7.491, 23.579], [4.891, 4.074, 17.986], [5.629, 0.494, 23.577], [9.441, 7.489, 22.051], [5.622, 3.994, 23.583], [8.101, 9.283, 19.481], [4.195, 0.496, 22.05], [2.814, 7.491, 23.522], [6.773, 5.743, 23.154], [5.31, 2.247, 21.761], [8.084, 2.122, 19.323], [5.302, 5.746, 21.768], [2.703, 9.182, 19.401], [2.783, 9.242, 21.566], [2.318, 5.64, 19.476], [0.058, 7.5, 18.168], [9.034, 1.65, 17.682], [1.525, 9.238, 23.146], [1.439, 0.412, 19.478], [8.035, 9.241, 21.567], [2.371, 2.278, 19.452], [0.371, 3.99, 23.58], [9.446, 0.49, 22.049], [6.776, 9.243, 23.148], [3.955, 0.44, 19.919], [0.798, 0.228, 15.853], [1.522, 5.738, 23.151], [6.129, 7.962, 16.159], [5.203, 0.638, 18.224], [7.497, 2.32, 16.165], [4.327, 9.231, 17.9], [1.149, 2.596, 14.582], [5.989, 0.522, 16.365], [10.438, 6.674, 13.729], [7.39, 4.371, 15.064], [3.715, 8.29, 14.49], [5.771, 5.531, 16.853], [3.22, 3.842, 16.269], [5.183, 9.623, 15.221], [1.23, 10.196, 10.832], [9.704, 4.425, 13.593], [2.335, 1.947, 16.037], [1.826, 9.449, 14.642], [8.64, 6.237, 17.559], [7.44, 5.524, 12.057], [2.56, 5.674, 15.918], [5.863, 3.044, 12.684], [6.011, 5.371, 19.208], [7.644, 3.933, 13.12], [1.407, 5.135, 14.297]]}, "structure_after_r2SCAN": {"cell_angstrom": [10.5, 10.5, 29.0], "elements": "O Si O O Si O O O O O O O Si Si O O Si Si O O Si O O O O O O Si Si O Si Si O Si Si Si O Si O O O Si Si O O O O O Si Si O O Si Si O O O O O O Si O O O O Si O O O O Si O O O O Hf O O Hf O O O O O O O Hf O O O O O O Hf O O O O Hf O O O Hf Hf O O Hf Hf O O O O O O O O Hf O Hf O Hf Hf O Hf O Hf O Hf O Hf Hf O Hf O O Hf O Hf Hf O O Hf O Hf Na O O O Zr O O O O Zr Na O Zr Zr O O Zr O O Zr O", "tags": "111010100010011100000100100111111011000101011111000100100001010010110010122222112211112221212122112212111122211111121222122221212111212122211211111111111111111111111", "positions_angstrom": [[2.28, 5.324, 10.08], [1.874, 6.513, 11.058], [-0.04, 1.43, 10.493], [10.174, 3.996, 5.416], [4.875, 2.401, 11.463], [6.128, 1.006, 5.894], [5.724, 1.561, 10.376], [4.032, 7.667, 8.517], [0.287, 7.834, 7.732], [8.171, 8.088, 8.081], [3.767, 1.308, 11.932], [9.475, 1.37, 5.807], [5.433, 10.312, 6.788], [3.032, 3.994, 9.627], [9.805, 8.648, 10.123], [8.935, 10.34, 11.848], [9.619, 8.668, 8.482], [2.504, 10.096, 7.05], [2.319, 4.42, 5.794], [2.261, 8.677, 6.248], [0.765, 8.012, 6.187], [6.709, 7.03, 10.063], [1.303, 0.606, 6.677], [10.314, 9.224, 5.576], [8.005, 7.948, 12.049], [5.412, 8.695, 6.47], [7.575, 3.194, 5.718], [0.646, 3.539, 13.466], [3.908, 10.197, 12.17], [4.208, 3.648, 10.66], [6.864, 6.87, 11.67], [8.91, 1.179, 10.971], [10.163, 4.023, 9.984], [4.936, 7.294, 7.213], [4.107, 6.739, 13.348], [0.676, 2.883, 10.515], [6.409, 2.52, 8.02], [6.594, 1.3, 9.081], [6.242, 6.45, 7.66], [1.973, 2.756, 9.569], [8.523, 5.543, 8.64], [9.329, 8.789, 11.729], [10.264, 0.127, 6.461], [8.087, 1.051, 9.595], [1.201, 3.219, 11.986], [5.119, 9.877, 13.191], [4.124, 5.502, 14.347], [5.527, 7.082, 12.591], [9.132, 2.937, 6.124], [0.816, 5.0, 6.048], [6.099, 10.469, 8.271], [2.034, 7.905, 10.222], [6.217, 2.586, 6.395], [9.75, 4.507, 8.514], [2.418, 9.783, 12.678], [9.269, 3.171, 7.728], [0.504, 5.069, 7.646], [4.152, 6.164, 6.337], [0.719, 6.55, 5.484], [4.119, 9.41, 10.711], [3.755, 4.588, 6.567], [2.97, 6.61, 12.23], [2.544, 9.824, 8.642], [3.454, 4.271, 8.131], [0.405, 6.284, 11.624], [7.463, 6.754, 8.653], [3.236, -0.148, 15.308], [8.445, 2.334, 11.929], [3.888, 0.28, 6.647], [4.923, 3.544, 6.068], [3.285, 8.666, 9.537], [9.679, 10.195, 7.924], [1.29, 3.545, 19.412], [2.764, 1.823, 21.248], [0.038, 1.814, 21.443], [4.168, 7.064, 21.738], [2.796, 0.066, 23.199], [8.048, 0.066, 23.199], [0.067, -0.037, 17.593], [1.352, 7.043, 19.418], [0.032, 5.311, 21.447], [8.042, 3.565, 23.214], [1.183, 1.73, 17.415], [3.827, 3.559, 19.478], [3.753, 1.714, 17.58], [1.081, 7.209, 15.006], [9.415, 3.561, 21.738], [2.792, 3.563, 23.208], [0.357, 0.059, 23.258], [10.447, 8.507, 12.886], [2.755, 5.308, 21.251], [6.302, 2.237, 18.018], [8.005, 5.309, 21.253], [7.882, 5.377, 19.153], [8.015, 1.825, 21.252], [0.038, 8.809, 21.439], [9.288, 0.059, 19.617], [3.572, 5.526, 17.602], [1.506, 1.814, 22.83], [8.045, 7.062, 23.204], [3.973, 7.133, 19.567], [5.603, 7.069, 23.268], [5.181, 6.87, 17.82], [7.417, 5.876, 15.718], [9.241, 7.027, 19.586], [8.736, 3.575, 19.474], [4.168, 3.565, 21.738], [6.757, 1.817, 22.835], [5.284, 8.814, 21.446], [6.788, -0.096, 19.065], [6.785, 7.37, 18.848], [1.378, 8.618, 17.47], [8.612, 6.643, 14.365], [1.112, 5.51, 17.27], [9.266, 8.776, 17.557], [0.353, 7.062, 23.263], [4.871, 3.681, 17.704], [5.608, 0.065, 23.26], [9.42, 7.06, 21.735], [5.601, 3.565, 23.267], [8.077, 8.852, 19.171], [4.174, 0.067, 21.734], [2.793, 7.062, 23.205], [6.752, 5.314, 22.838], [5.289, 1.818, 21.445], [8.048, 1.702, 19.01], [5.281, 5.317, 21.452], [2.674, 8.781, 19.08], [2.762, 8.812, 21.25], [2.272, 5.221, 19.185], [0.051, 7.098, 17.848], [8.986, 1.251, 17.374], [1.504, 8.809, 22.83], [1.424, -0.007, 19.201], [8.014, 8.812, 21.251], [2.342, 1.874, 19.162], [0.35, 3.561, 23.264], [9.425, 0.061, 21.733], [6.755, 8.814, 22.832], [3.934, 0.03, 19.614], [0.67, -0.104, 15.598], [1.501, 5.309, 22.834], [6.091, 7.586, 15.943], [5.179, 0.295, 17.967], [7.518, 1.836, 15.792], [4.31, 8.852, 17.566], [0.969, 2.295, 14.401], [5.972, 0.161, 16.128], [10.366, 6.374, 13.582], [7.449, 4.021, 14.923], [3.583, 7.934, 14.371], [5.745, 5.152, 16.585], [3.162, 3.487, 15.973], [5.066, 9.254, 15.116], [1.232, 10.136, 10.754], [9.688, 4.24, 13.375], [2.252, 1.61, 15.783], [1.668, 9.1, 14.452], [8.664, 5.845, 17.288], [7.403, 5.393, 11.91], [2.565, 5.341, 15.676], [5.768, 2.951, 12.658], [6.007, 4.926, 18.932], [7.587, 3.781, 12.971], [1.395, 4.855, 14.077]]}, "run_times": ["melt and quench of 2 cells with the learned potential PET-MAD, 64 runs (165 atoms): 2,110 to 6,546 s each on 4 vCPUs (AMD EPYC, Intel Xeon).", "r²SCAN relaxation, 128 runs (165 atoms): 109 to 1,124 s each on 16 vCPUs (AMD EPYC, Intel Xeon).", "HSE06 single point, 4 runs (165 atoms): 453 to 757 s each on 16 vCPUs (AMD EPYC)."]}